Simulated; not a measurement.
{"series": "A free film of a compound in the phase polar orthorhombic (Pca2₁) with (110) faces, 8 layers of cations thick, in a 2×1 cell, at its crystal's own lattice, bare", "what_changes": "the compound", "about": "These values are gathered from the members' own records, and the series may have further members that aren't given here. A pair of members is compared in the methods that have both. The methods disagree on it if two put it in opposite orders, each by more than any stated margin, and it's otherwise too close to tell if one is within that margin. Signs are counted likewise. A percentage is null where the mean size is within the margin. Agreement between methods doesn't show that they're right.", "quantities": [{"quantity": "the mean surface energy of its two faces, in J/m²", "methods_and_checks": ["Single points, in VASP unless another code is named, on r²SCAN+rVV10 structures that the learned potential PET-MAD searched, at 0 K with static nuclei. One-shot HSE06 is HSE06's energy and levels on r²SCAN+rVV10's orbitals, without self-consistency. r²SCAN+rVV10's bare surface energies, as means over Wulff shapes, against 17 measured on oxides, nearly all by calorimetry on powders: 28% off on average (our mark is 25%), and 7 are too large in size; the changes between them are 79% off (mark 50%), and 37 of 49 go the right way. This missed our marks. The measurements disagree too: monoclinic ZrO2 has 3.45 J/m² by its heat of solution (Radha et al., 2009), and 1.93 by that of adsorbing water (Drazin and Castro, 2015). r²SCAN+rVV10's shifts of the outer atoms, against 18 from diffraction on TiO2, Al2O3, MgO and ZnO: 64% off on average (our mark is 40%), and 12 are too large in size; 16 of 18 have the right sign. This missed our marks. A search with twice the effort, from another seed, found a lower form, by over 0.02 J/m², in 0 of 40 bare films that keep their phase. The largest gain was 0.00 J/m², or 0% of their mean surface energy. The records give the forms so found, but a film with no such start may have missed as much."], "members": [{"member": "HfO2", "note": "It was cut through a plane of cations, which left at least one face grooved or stepped, with its outer plane only partly filled. Its layers here are equal groups of cations in order of their heights as cut, and one may span two planes. Its cut leaves two unlike faces.", "r²SCAN+rVV10": 2.038, "r²SCAN": 1.754, "PBEsol": 1.638, "LDA": 1.893, "one-shot HSE06": 1.572}, {"member": "ZrO2", "note": "It was cut through a plane of cations, which left at least one face grooved or stepped, with its outer plane only partly filled. Its layers here are equal groups of cations in order of their heights as cut, and one may span two planes. Its cut leaves two unlike faces.", "r²SCAN+rVV10": 1.811, "r²SCAN": 1.566, "PBEsol": 1.463, "LDA": 1.687, "one-shot HSE06": 1.442}, {"member": "Hf0.5Zr0.5O2", "note": "It was cut through a plane of cations, which left at least one face grooved or stepped, with its outer plane only partly filled. Its layers here are equal groups of cations in order of their heights as cut, and one may span two planes. Its cut leaves two unlike faces.", "r²SCAN+rVV10": 1.903, "r²SCAN": 1.648, "PBEsol": 1.536, "LDA": 1.761, "one-shot HSE06": 1.509}], "agreement": {"margin": 0.02, "all methods": {"on_each_member's_sign": {"agree": 3, "disagree": 0}, "on_each_pair's_order": {"agree": 3, "disagree": 0}}, "r²SCAN against r²SCAN+rVV10": {"on_each_member's_sign": {"agree": 3, "disagree": 0}, "on_each_pair's_order": {"agree": 3, "disagree": 0}, "mean_difference": -0.261, "mean_absolute_difference_as_percent_of_the_mean_size": 13.6, "mean_absolute_difference_in_changes_between_members_as_percent_of_their_mean_size": 17.2}, "PBEsol against r²SCAN+rVV10": {"on_each_member's_sign": {"agree": 3, "disagree": 0}, "on_each_pair's_order": {"agree": 3, "disagree": 0}, "mean_difference": -0.372, "mean_absolute_difference_as_percent_of_the_mean_size": 19.4, "mean_absolute_difference_in_changes_between_members_as_percent_of_their_mean_size": 22.9}, "LDA against r²SCAN+rVV10": {"on_each_member's_sign": {"agree": 3, "disagree": 0}, "on_each_pair's_order": {"agree": 3, "disagree": 0}, "mean_difference": -0.137, "mean_absolute_difference_as_percent_of_the_mean_size": 7.1, "mean_absolute_difference_in_changes_between_members_as_percent_of_their_mean_size": 9.3}, "one-shot HSE06 against r²SCAN+rVV10": {"on_each_member's_sign": {"agree": 3, "disagree": 0}, "on_each_pair's_order": {"agree": 3, "disagree": 0}, "mean_difference": -0.41, "mean_absolute_difference_as_percent_of_the_mean_size": 21.4, "mean_absolute_difference_in_changes_between_members_as_percent_of_their_mean_size": 42.7}}}, {"quantity": "the film's energy over the compound's usual crystal, in meV per cation", "methods_and_checks": ["Single points, in VASP unless another code is named, on r²SCAN+rVV10 structures that the learned potential PET-MAD searched, at 0 K with static nuclei. One-shot HSE06 is HSE06's energy and levels on r²SCAN+rVV10's orbitals, without self-consistency. r²SCAN+rVV10's bare surface energies, as means over Wulff shapes, against 17 measured on oxides, nearly all by calorimetry on powders: 28% off on average (our mark is 25%), and 7 are too large in size; the changes between them are 79% off (mark 50%), and 37 of 49 go the right way. This missed our marks. The measurements disagree too: monoclinic ZrO2 has 3.45 J/m² by its heat of solution (Radha et al., 2009), and 1.93 by that of adsorbing water (Drazin and Castro, 2015). r²SCAN+rVV10's shifts of the outer atoms, against 18 from diffraction on TiO2, Al2O3, MgO and ZnO: 64% off on average (our mark is 40%), and 12 are too large in size; 16 of 18 have the right sign. This missed our marks. A search with twice the effort, from another seed, found a lower form, by over 0.02 J/m², in 0 of 40 bare films that keep their phase. The largest gain was 0.00 J/m², or 0% of their mean surface energy. The records give the forms so found, but a film with no such start may have missed as much."], "members": [{"member": "HfO2", "note": "It was cut through a plane of cations, which left at least one face grooved or stepped, with its outer plane only partly filled. Its layers here are equal groups of cations in order of their heights as cut, and one may span two planes. Its cut leaves two unlike faces.", "r²SCAN+rVV10": 625.0, "r²SCAN": 561.0, "PBEsol": 526.3, "LDA": 587.3, "one-shot HSE06": 519.4}, {"member": "ZrO2", "note": "It was cut through a plane of cations, which left at least one face grooved or stepped, with its outer plane only partly filled. Its layers here are equal groups of cations in order of their heights as cut, and one may span two planes. Its cut leaves two unlike faces.", "r²SCAN+rVV10": 559.8, "r²SCAN": 504.0, "PBEsol": 476.4, "LDA": 529.2, "one-shot HSE06": 480.6}, {"member": "Hf0.5Zr0.5O2", "note": "It was cut through a plane of cations, which left at least one face grooved or stepped, with its outer plane only partly filled. Its layers here are equal groups of cations in order of their heights as cut, and one may span two planes. Its cut leaves two unlike faces.", "r²SCAN+rVV10": 585.9, "r²SCAN": 528.5, "PBEsol": 496.9, "LDA": 549.7, "one-shot HSE06": 500.2}], "agreement": {"margin": 3.0, "all methods": {"on_each_member's_sign": {"agree": 3, "disagree": 0}, "on_each_pair's_order": {"agree": 3, "disagree": 0}}, "r²SCAN against r²SCAN+rVV10": {"on_each_member's_sign": {"agree": 3, "disagree": 0}, "on_each_pair's_order": {"agree": 3, "disagree": 0}, "mean_difference": -59.1, "mean_absolute_difference_as_percent_of_the_mean_size": 10.0, "mean_absolute_difference_in_changes_between_members_as_percent_of_their_mean_size": 12.6}, "PBEsol against r²SCAN+rVV10": {"on_each_member's_sign": {"agree": 3, "disagree": 0}, "on_each_pair's_order": {"agree": 3, "disagree": 0}, "mean_difference": -90.4, "mean_absolute_difference_as_percent_of_the_mean_size": 15.3, "mean_absolute_difference_in_changes_between_members_as_percent_of_their_mean_size": 23.5}, "LDA against r²SCAN+rVV10": {"on_each_member's_sign": {"agree": 3, "disagree": 0}, "on_each_pair's_order": {"agree": 3, "disagree": 0}, "mean_difference": -34.8, "mean_absolute_difference_as_percent_of_the_mean_size": 5.9, "mean_absolute_difference_in_changes_between_members_as_percent_of_their_mean_size": 10.9}, "one-shot HSE06 against r²SCAN+rVV10": {"on_each_member's_sign": {"agree": 3, "disagree": 0}, "on_each_pair's_order": {"agree": 3, "disagree": 0}, "mean_difference": -90.2, "mean_absolute_difference_as_percent_of_the_mean_size": 15.3, "mean_absolute_difference_in_changes_between_members_as_percent_of_their_mean_size": 40.5}}}, {"quantity": "the film's gap, in eV", "methods_and_checks": ["Single points, in VASP unless another code is named, on r²SCAN+rVV10 structures that the learned potential PET-MAD searched, at 0 K with static nuclei. One-shot HSE06 is HSE06's energy and levels on r²SCAN+rVV10's orbitals, without self-consistency. The crystals' ionisation energies in HSE06, one-shot or self-consistent, against 9 from photoemission on oxides and GaN: 7% off on average (our mark is 10%), and 3 are too large in size; the changes between them are 71% off (mark 50%), and 24 of 27 go the right way. This missed our marks. A search with twice the effort, from another seed, found a lower form, by over 0.02 J/m², in 0 of 40 bare films that keep their phase. The largest gain was 0.00 J/m², or 0% of their mean surface energy. The records give the forms so found, but a film with no such start may have missed as much. One-shot gaps are wider than self-consistent ones by 10% in TiO2, 32% in CeO2, and within 5% of them in our other compounds that had both."], "members": [{"member": "HfO2", "note": "It was cut through a plane of cations, which left at least one face grooved or stepped, with its outer plane only partly filled. Its layers here are equal groups of cations in order of their heights as cut, and one may span two planes. Its cut leaves two unlike faces.", "r²SCAN+rVV10": 4.42, "one-shot HSE06": 5.54}, {"member": "ZrO2", "note": "It was cut through a plane of cations, which left at least one face grooved or stepped, with its outer plane only partly filled. Its layers here are equal groups of cations in order of their heights as cut, and one may span two planes. Its cut leaves two unlike faces.", "r²SCAN+rVV10": 4.06, "one-shot HSE06": 5.25}, {"member": "Hf0.5Zr0.5O2", "note": "It was cut through a plane of cations, which left at least one face grooved or stepped, with its outer plane only partly filled. Its layers here are equal groups of cations in order of their heights as cut, and one may span two planes. Its cut leaves two unlike faces.", "r²SCAN+rVV10": 4.12, "one-shot HSE06": 5.31}], "agreement": {"margin": 0.05, "one-shot HSE06 against r²SCAN+rVV10": {"on_each_member's_sign": {"agree": 3, "disagree": 0}, "on_each_pair's_order": {"agree": 3, "disagree": 0}, "mean_difference": 1.17, "mean_absolute_difference_as_percent_of_the_mean_size": 27.8, "mean_absolute_difference_in_changes_between_members_as_percent_of_their_mean_size": 19.4}}}, {"quantity": "the crystal's ionisation energy through the film's faces, as their mean, in eV", "methods_and_checks": ["Single points, in VASP unless another code is named, on r²SCAN+rVV10 structures that the learned potential PET-MAD searched, at 0 K with static nuclei. One-shot HSE06 is HSE06's energy and levels on r²SCAN+rVV10's orbitals, without self-consistency. The crystals' ionisation energies in HSE06, one-shot or self-consistent, against 9 from photoemission on oxides and GaN: 7% off on average (our mark is 10%), and 3 are too large in size; the changes between them are 71% off (mark 50%), and 24 of 27 go the right way. This missed our marks. A search with twice the effort, from another seed, found a lower form, by over 0.02 J/m², in 0 of 40 bare films that keep their phase. The largest gain was 0.00 J/m², or 0% of their mean surface energy. The records give the forms so found, but a film with no such start may have missed as much. One-shot gaps are wider than self-consistent ones by 10% in TiO2, 32% in CeO2, and within 5% of them in our other compounds that had both."], "members": [{"member": "HfO2", "note": "It was cut through a plane of cations, which left at least one face grooved or stepped, with its outer plane only partly filled. Its layers here are equal groups of cations in order of their heights as cut, and one may span two planes. Its cut leaves two unlike faces.", "r²SCAN+rVV10": 7.08, "one-shot HSE06": 7.83}, {"member": "ZrO2", "note": "It was cut through a plane of cations, which left at least one face grooved or stepped, with its outer plane only partly filled. Its layers here are equal groups of cations in order of their heights as cut, and one may span two planes. Its cut leaves two unlike faces.", "r²SCAN+rVV10": 6.48, "one-shot HSE06": 7.23}, {"member": "Hf0.5Zr0.5O2", "note": "It was cut through a plane of cations, which left at least one face grooved or stepped, with its outer plane only partly filled. Its layers here are equal groups of cations in order of their heights as cut, and one may span two planes. Its cut leaves two unlike faces.", "r²SCAN+rVV10": 6.53, "one-shot HSE06": 7.28}], "agreement": {"margin": 0.05, "one-shot HSE06 against r²SCAN+rVV10": {"on_each_member's_sign": {"agree": 3, "disagree": 0}, "on_each_pair's_order": {"agree": 2, "disagree": 0, "too_close_to_tell": 1}, "mean_difference": 0.75, "mean_absolute_difference_as_percent_of_the_mean_size": 11.2, "mean_absolute_difference_in_changes_between_members_as_percent_of_their_mean_size": 0.0}}}, {"quantity": "the mean surface stress, in N/m", "methods_and_checks": ["Single points, in VASP unless another code is named, on r²SCAN+rVV10 structures that the learned potential PET-MAD searched, at 0 K with static nuclei. One-shot HSE06 is HSE06's energy and levels on r²SCAN+rVV10's orbitals, without self-consistency. It hasn't been checked against measurements. A search with twice the effort, from another seed, found a lower form, by over 0.02 J/m², in 0 of 40 bare films that keep their phase. The largest gain was 0.00 J/m², or 0% of their mean surface energy. The records give the forms so found, but a film with no such start may have missed as much."], "members": [{"member": "HfO2", "note": "It was cut through a plane of cations, which left at least one face grooved or stepped, with its outer plane only partly filled. Its layers here are equal groups of cations in order of their heights as cut, and one may span two planes. Its cut leaves two unlike faces.", "r²SCAN+rVV10": 0.72}, {"member": "ZrO2", "note": "It was cut through a plane of cations, which left at least one face grooved or stepped, with its outer plane only partly filled. Its layers here are equal groups of cations in order of their heights as cut, and one may span two planes. Its cut leaves two unlike faces.", "r²SCAN+rVV10": 0.86}, {"member": "Hf0.5Zr0.5O2", "note": "It was cut through a plane of cations, which left at least one face grooved or stepped, with its outer plane only partly filled. Its layers here are equal groups of cations in order of their heights as cut, and one may span two planes. Its cut leaves two unlike faces.", "r²SCAN+rVV10": 0.9}]}, {"quantity": "the polar shift in the film's middle, as a percentage of the crystal's", "methods_and_checks": ["Single points, in VASP unless another code is named, on r²SCAN+rVV10 structures that the learned potential PET-MAD searched, at 0 K with static nuclei. One-shot HSE06 is HSE06's energy and levels on r²SCAN+rVV10's orbitals, without self-consistency. It hasn't been checked against measurements. A search with twice the effort, from another seed, found a lower form, by over 0.02 J/m², in 0 of 40 bare films that keep their phase. The largest gain was 0.00 J/m², or 0% of their mean surface energy. The records give the forms so found, but a film with no such start may have missed as much."], "members": [{"member": "HfO2", "note": "It was cut through a plane of cations, which left at least one face grooved or stepped, with its outer plane only partly filled. Its layers here are equal groups of cations in order of their heights as cut, and one may span two planes. Its cut leaves two unlike faces.", "r²SCAN+rVV10": 93.0}, {"member": "ZrO2", "note": "It was cut through a plane of cations, which left at least one face grooved or stepped, with its outer plane only partly filled. Its layers here are equal groups of cations in order of their heights as cut, and one may span two planes. Its cut leaves two unlike faces.", "r²SCAN+rVV10": 93.0}, {"member": "Hf0.5Zr0.5O2", "note": "It was cut through a plane of cations, which left at least one face grooved or stepped, with its outer plane only partly filled. Its layers here are equal groups of cations in order of their heights as cut, and one may span two planes. Its cut leaves two unlike faces.", "r²SCAN+rVV10": 95.0}]}]}